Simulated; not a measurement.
{"formula": "MoO2Cl2·H2O", "space_group": "Pmn2_1", "property": "large polarons", "method": {"name": "r²SCAN+rVV10, by Fröhlich's model and Feynman's solution of it, from the band masses, the Born charges and the vibrations at Γ, with the response to a field in r²SCAN", "program": "dft", "known_error": "In our tests on six simple semiconductors and halides, the electrons' coupling lay within 20% of the value that follows from measurements in five (listed by Devreese, arXiv:cond-mat/0004497) and was half of it in CuCl (whose measured phonon we took from memory), and holes, edges of d or f bands and compounds of Pb, Bi or Po weren't tested."}, "notes": ["Masses are in electron masses, at the polar phonons' energy from each band edge, and α is the Fröhlich coupling. The model leaves out short-range forces, which can trap a carrier whatever its α.", "Here k is in the reciprocal vectors of the cell that is given.", "The remaining notes are on the crystal's structure and ground state.", "The gap in r²SCAN+rVV10 is typically 20 to 30% too narrow, by our tests."], "values": {"electron_frohlich_coupling": null, "electron_polaron_binding_meV": null, "electron_polaron_mass_m_e": null, "hole_frohlich_coupling": null, "hole_polaron_binding_meV": null, "hole_polaron_mass_m_e": null, "mean_longitudinal_polar_phonon_meV": 59}, "structure": {"cell": {"a": 9.088, "b": 3.864, "c": 6.831}, "sites": [["Mo", "2a", 0, 0.1929, 0], ["O", "2a", 0, 0.2403, 0.2435], ["O", "2a", 0, 0.2476, 0.6676], ["O", "2a", 0, 0.7458, 0.9695], ["H", "4b", 0.0858, 0.3271, 0.5963], ["Cl", "4b", 0.2504, 0.2696, 0.9376]], "relaxed_in": "r²SCAN+rVV10", "starting_structure": "a calculated one from the Materials Project"}, "ground_state": {"method": "r²SCAN+rVV10", "program": "dft", "energy_above_hull_meV_per_atom": 0, "magnetic_order": "none"}, "notes_on_the_results": {"notes": ["ε∞ is 3.57 and ε₀ is 6.18, and 1/ε∞ − 1/ε₀, as a mean over directions, is 0.115. The longitudinal polar modes that screen most lie between 34 and 111 meV. One mean stands for them only roughly.", "Electrons, at Γ: their bands are flat in some direction, so they have no mass, and the model doesn't apply.", "Holes, at the zone-boundary point k = (0.5, 0.5, 0.5): the conductivity mass is 3.3, and α uses ⟨√m⟩² = 3.5, over 2 bands. Summed over the polar modes, α is 3.48, and with a mean phonon of 60 meV the length √(ħ/2mω) is 4.2 Å. The polaron is bound by 219 meV, and its mass is 7.9. With the band's anisotropy, the coupling is taken to add to the polaron's mass as α = 3.84 would in a round band. The bands' mixing, which is left out, would make the polaron heavier. By direction and band, the masses run from about 2.1 to 7.7 or more, so one mass stands for them only roughly. So heavy a carrier, with so short a length, may really be a small polaron, which this model doesn't describe. None of these numbers for the holes counts as a value, since in r²SCAN+rVV10 another valley at a point near k = (0.01, 0, 0), or a flat stretch of the band, lies within 0.05 eV of their edge, and the model leaves that out."]}, "run_times": {"this_property": ["r²SCAN+rVV10 finite-difference Γ-point phonons with their ground state (16 atoms, 60 k-points): 88 s on 16 vCPUs (AMD EPYC).", "r²SCAN DFPT permittivity and Born charges with their ground state (16 atoms, 60 k-points, further k-points of its own for the field's response): 16 s on 16 vCPUs (AMD EPYC).", "r²SCAN+rVV10 single point with band energies, 2 runs (16 atoms, 40 k-points, bands at 56 k-points): 9 s each on 16 vCPUs (AMD EPYC).", "r²SCAN+rVV10 single point with band energies, 4 runs (16 atoms, 40 k-points): from 13 s (bands at 11 k-points) to 14 s (bands at 16 k-points) on 4 vCPUs (AMD EPYC), summing to 53 s.", "Together these used 36 vCPU-minutes."]}}